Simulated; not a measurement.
{"formula": "ZrTa4Mo5", "space_group": "P4/mmm", "property": "relaxed structure and formation energy", "method": {"name": "r²SCAN", "program": "dft", "known_error": "On alloys and other crystals with few anions or none in our tests, it missed measured formation enthalpies by 0.05 eV per atom and volumes by 1.5% on average. Its competing phases and elements may have used any of our builds. Put on one zero, their energies agreed within 0.13 meV per atom in nine of ten, but about one magnetic run in fifty ended in another state."}, "notes": ["A learned potential took the relaxation's first steps, and DFT finished it. No distortion of lower symmetry was looked for, except any that an order of spins or orbitals brings, so the crystal may be unstable against one.", "The values with spin–orbit coupling rest on a further run, with no atom moved. All the others leave it out.", "The hull is built from a list of measured and predicted phases of these elements, in the same method. Most of those were relaxed by a learned potential and then loosely by DFT, which in a few left the potential's cell as it was.", "In our tests the cohesive energies of 22 transition metals missed by 0.4 eV per atom on average, and a compound carries its elements' errors in proportion.", "The states at the Fermi level are averaged over about 0.1 eV.", "A label such as Ta1 counts that element's sites, in the structure's order.", "The formation energy is relative to ω-Zr (lower in r²SCAN than its usual form), bcc Ta and bcc Mo.", "Our list of phases has no other structure of this formula, so none was compared."], "values": {"formation_energy_eV_per_atom": -0.128, "energy_above_hull_meV_per_atom": 52, "cohesive_energy_eV_per_atom": 6.69, "band_gap_eV": 0.0, "states_at_fermi_level_per_eV_per_atom": 0.84, "unenhanced_sommerfeld_coefficient_mJ_per_K2_per_mol_of_atoms": 1.99, "density_g_per_cm3": 12.65, "volume_Å3_per_atom": 17.0, "magnetic_order": "none", "formation_energy_with_spin_orbit_eV_per_atom": -0.134, "band_gap_with_spin_orbit_eV": 0.0, "states_at_fermi_level_with_spin_orbit_per_eV_per_atom": 0.85, "dimensions_of_bonding": 3, "is_polar": false, "nearest_neighbours_Å": {"Ta–Mo": 2.77, "Zr–Mo": 2.88}, "neighbours": {"Zr": "8 Mo at 2.88 Å, 4 Zr at 3.23 Å and 2 Ta at 3.32 Å", "Ta1": "8 Mo (4 at 2.77 and 4 at 2.80 Å), 5 Ta (1 at 3.22 and 4 at 3.23 Å) and 1 Zr at 3.32 Å", "Ta2": "8 Mo at 2.79 Å and 6 Ta (1 at 3.20, 1 at 3.22 and 4 at 3.23 Å)", "Mo1": "8 Ta at 2.79 Å and 6 Mo (2 at 3.20 and 4 at 3.23 Å)", "Mo2": "4 Ta at 2.77 Å, 4 Zr at 2.88 Å and 5 Mo (1 at 3.18 and 4 at 3.23 Å)", "Mo3": "8 Ta (4 at 2.79 and 4 at 2.80 Å) and 6 Mo (1 at 3.18, 1 at 3.20 and 4 at 3.23 Å)"}, "lowest_mixture_of_other_formulas": [{"formula": "TaMo", "space_group": "Pm-3m", "share_of_atoms": 0.7, "formation_energy_eV_per_atom": -0.199, "structure_is_from": "OQMD"}, {"formula": "Zr2TaMo3", "space_group": "R-3m", "share_of_atoms": 0.3, "formation_energy_eV_per_atom": -0.134, "structure_is_by_analogy": true}], "energy_above_that_mixture_meV_per_atom": 52}, "structure": {"cell": {"a": 3.231, "c": 16.283}, "sites": [["Zr", "1a", 0, 0, 0], ["Ta", "2g", 0, 0, 0.204], ["Ta", "2g", 0, 0, 0.4017], ["Mo", "1d", 0.5, 0.5, 0.5], ["Mo", "2h", 0.5, 0.5, 0.108], ["Mo", "2h", 0.5, 0.5, 0.3032]], "relaxed_in": "r²SCAN", "before_relaxation": {"source": "a calculated one from the Alexandria database", "space_group": "P4/mmm", "cell": {"a": 3.242, "c": 16.364}, "sites": [["Zr", "1a", 0, 0, 0], ["Ta", "2g", 0, 0, 0.204], ["Ta", "2g", 0, 0, 0.4017], ["Mo", "1d", 0.5, 0.5, 0.5], ["Mo", "2h", 0.5, 0.5, 0.1076], ["Mo", "2h", 0.5, 0.5, 0.3031]]}}, "notes_on_the_results": {"notes": ["No lower state came from starting with parallel or opposed spins."]}, "run_times": {"relaxation_and_ground_state": ["The learned potential PET-MAD, first guess at the structure, which DFT may not use (10 atoms): 9 s on 4 vCPUs (Intel Xeon).", "r²SCAN single point, 16 runs (10 atoms): from 11 s (256 k-points, light settings) to 31 s (256 k-points, spin-polarised, light settings) on 4 vCPUs (AMD EPYC), summing to 5.3 min.", "r²SCAN single point, 4 runs (20 atoms, 128 k-points, spin-polarised, light settings): 9 to 18 s each on 16 vCPUs (AMD EPYC), summing to 52 s.", "r²SCAN relaxation (10 atoms, 256 k-points, 5 steps): 9 s on 16 vCPUs (AMD EPYC).", "r²SCAN single point with band energies (10 atoms, 288 k-points, bands at 145 k-points): 8 s on 16 vCPUs (AMD EPYC).", "r²SCAN single point with density of states (10 atoms, 100 k-points, 800-point k-mesh for the density of states): 20 s on 4 vCPUs (AMD EPYC).", "r²SCAN+SOC single point with density of states (10 atoms, 100 k-points, 800-point k-mesh for the density of states): 17 s on 16 vCPUs (AMD EPYC).", "Together these used 46 vCPU-minutes."]}}